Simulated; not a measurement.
{"formula": "CdZnSe2", "space_group": "Pmn2_1", "property": "point defect", "of": {"defect": "N on Se's site", "site": ["Se", "2a", 0, 0.4351, 0.1325]}, "method": {"name": "r²SCAN+rVV10 supercell at one k-point, searched from several starting structures in PBEsol, corrected for its size, and set against HSE06's band edges", "program": "VASP 6.6.1, with our DFT code for the band edges and the permittivity, and pydefect 0.10.1 for the correction", "known_error": "Twenty-four acceptors' levels were 0.26 eV from measured ones on average, and mostly too deep; formation energies were 0.5 eV off for Schottky and Frenkel pairs, nearly all in halides, and a like calculation of neutral oxygen vacancies was 0.8 eV off."}, "notes": ["Charges from +1 to −1 were calculated, in a supercell of 48 atoms whose images lie 9.9 Å apart. There, at one mean-value k-point, away from Γ, VASP relaxed eleven defect structures with PBEsol, and then, with r²SCAN+rVV10, the best at each charge that the defect held. A relaxation stops, often at its first step in the second functional, once it is predicted to gain under 4 meV more in the first or 8 meV in the second, and that gain is counted. One that runs out of steps may have up to 50 meV left. The size correction (after Kumagai and Oba) uses a static permittivity of 9.4 to 9.8 by axis. Of two sites it is on the one that is lowest at a charge of −1, by 0.06 eV in PBEsol. Its other charges were started only there, and on another site its levels may differ.", "N₂ is taken as no richer than at 1000 K and 1 bar, and all else is at 0 K.", "Only the nearest neighbours are listed, so longer bonds may be left out.", "The remaining notes are on the crystal's structure and ground state.", "The gap in r²SCAN+rVV10 is typically 20 to 30% too narrow, by our tests."], "structure": {"cell": {"a": 4.119, "b": 7.26, "c": 6.751}, "sites": [["Cd", "2a", 0, 0.0935, 0], ["Zn", "2a", 0, 0.4228, 0.4973], ["Se", "2a", 0, 0.1042, 0.6106], ["Se", "2a", 0, 0.4351, 0.1325]], "relaxed_in": "r²SCAN+rVV10", "starting_structure": "a calculated one from the Alexandria database"}, "values": {"host_band_gap_eV": 1.85, "stable_charges": [0, -1], "transition_levels": [{"charges": "0/-1", "above_valence_band_eV": 0.07, "below_conduction_band_eV": 1.78, "kind": "shallow acceptor"}], "formation_energy_with_fermi_level_at_valence_band_top_eV": {"+1": 3.74, "0": 3.17, "-1": 3.23}, "formation_energy_with_fermi_level_in_mid_gap_eV": 2.31, "growth_for_these_energies": {"favours_the_defect": "most", "chemical_potentials_from_elements_at_0_K_eV": {"N": -1.03, "Se": -1.45}, "in_equilibrium_with": ["the phases into which the crystal would decompose, in its place", "elemental Cd", "N₂ gas at 1000 K and 1 bar", "solid CdSe from the Materials Project"]}}, "ground_state": {"method": "r²SCAN+rVV10", "program": "our DFT code", "energy_above_hull_meV_per_atom": 17, "magnetic_order": "none"}, "notes_on_the_results": {"notes": ["Aligned by the mean electrostatic potential, HSE06's valence-band top lies 0.29 eV below r²SCAN+rVV10's, and its conduction-band bottom 0.25 eV above r²SCAN+rVV10's, whose gap is 1.32 eV with the supercell's settings. Unless it is said below, a deep level stays put while those edges move, so its depth changes by that edge's shift.", "The level (0/−1) is shallow: no deeper state of its hole was found by a search that began in PBEsol, and a hydrogen-like model with a calculated band mass of 0.46 free-electron masses binds it by roughly 0.068 eV. No positive state was found to be stable in the gap (though the crossing (+1/−1) lies only 0.26 eV inside the valence band).", "At a charge of −1, it has 3 Zn at 1.96 Å and 1 Cd at 2.21 Å, where Se had 3 Zn at 2.47 Å and 1 Cd at 2.64 Å.", "At a charge of +1 it or the atoms near it can rearrange, but the best such structure that was found misses being stable by 0.58 eV where it comes nearest: it has 3 Zn at 2.04 Å and 1 Se at 2.02 Å, where Se had 3 Zn at 2.47 Å and 1 Cd at 2.64 Å (of which 1 Cd is now 4.16 Å away), and lies 1.0 Å off the site, and one Se atom has moved 1.1 Å towards the defect's site.", "These energies put the crystal 17 meV per atom above its competing phases of other formulas, which is within the functional's error, so it is taken as level with them, which narrows the chemical potentials' range or fixes them.", "The remaining notes are on the crystal's structure and ground state.", "Another structure of this formula, one built by analogy in space group I-42d, lies 13 meV per atom below the crystal."]}, "run_times": {"this_property": ["Our DFT code, r²SCAN single point, 2 runs (8 atoms): 6 s (54 k-points) and 13 s (180 k-points) on 4 vCPUs (AMD EPYC).", "Our DFT code, r²SCAN single point with band energies, 3 runs (8 atoms): from 7 s (54 k-points, bands at 4 k-points) to 16 s (108 k-points, bands at 4 k-points) on 4 vCPUs (AMD EPYC), summing to 36 s.", "Our DFT code, HSE06 single point (8 atoms, 108 k-points): 83 s on 16 vCPUs (AMD EPYC).", "Our DFT code, r²SCAN DFPT Γ-point phonons, permittivity and Born charges with their ground state (8 atoms, 128 k-points, further k-points of its own for the field's response): 2.5 min on 16 vCPUs (AMD EPYC).", "pydefect, finite-size charge corrections, 11 runs: 2 s each on 4 vCPUs (AMD EPYC), summing to 22 s.", "Its runs, timed or not, include those on the perfect crystal, and any on an element, but not those behind its hull of competing phases."]}}